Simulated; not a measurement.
{"formula": "Ag3Au12Sb", "space_group": "P4/mmm", "property": "orbital make-up of the electronic states", "method": {"name": "r²SCAN, with Löwdin's projections of the states", "program": "our DFT code", "known_error": "In our tests on 61 crystals, our DFT code and VASP agreed within 0.05 eV on a centre and 1 point on a share nine times in ten, but another choice of orbitals often changes a share by 10 to 60% of itself, and typically moves a centre by 0.1 eV, or by 0.3 for an early metal's d and 0.7 for a metal's p."}, "notes": ["Our DFT code projects the states on free atoms' orbitals, made orthogonal by Löwdin's method, and our own script averages over energy, so counts and shares are approximate.", "A shell's centre is the mean energy of the middle 80% of its filled states, over all its element's atoms, and its marks are the means around their 10% and 90% points. Its count includes its share of the bonds, so a formally empty shell has one too.", "Energies are from the Fermi level, and states are counted down to −12 eV, or −17 for Sb 5s and Sb 5p. A shell may have gaps between its marks, so its centre is a mean and needn't be a level. Weight in a distant band can pull a mark far out, and the centre too.", "Densities of states are of both spins, and are converged to about 5%, except beside narrow peaks and in dips. Those at the Fermi level are averaged over about 0.1 eV, so beside a steep edge they take in its tail.", "These states are calculated without spin–orbit coupling, which would split Au 5d and Sb 5p."], "caution": "Some of these results are doubtful; see the notes after them.", "values": {"filled_shells": {"Ag 4d": {"electrons_per_atom": 9.9, "centre_eV": -4.55, "lower_mark_eV": -6.3, "upper_mark_eV": -2.8}, "Au 5d": {"electrons_per_atom": 9.8, "centre_eV": -4.31, "lower_mark_eV": -6.2, "upper_mark_eV": -2.5}, "Sb 5s": {"electrons_per_atom": 1.9, "centre_eV": -9.32, "lower_mark_eV": -11.5, "upper_mark_eV": -2.2}, "Sb 5p": {"electrons_per_atom": 3.5, "centre_eV": -4.15, "lower_mark_eV": -7.3, "upper_mark_eV": -0.5}}, "states_at_the_fermi_level_per_eV_per_atom": 0.26, "mean_states_per_eV_per_atom_in_ranges_from_the_fermi_level": {"−1.5 to 0 eV": 0.29, "−0.3 to 0 eV": 0.3, "0 to 0.3 eV": 0.27, "0 to 1.5 eV": 0.27}, "shares_at_the_fermi_level_percent": {"Au 5d": 23, "Sb 5p": 12, "Ag 4d": 3, "Sb 5s": 1, "the rest": 61}, "states_at_the_fermi_level_per_eV_per_atom_of_its_element": {"Ag 4d": 0.042, "Au 5d": 0.081, "Sb 5s": 0.046, "Sb 5p": 0.49}}, "structure": {"cell": {"a": 4.148, "c": 16.694}, "sites": [["Ag", "1a", 0, 0, 0], ["Ag", "2g", 0, 0, 0.2434], ["Au", "1c", 0.5, 0.5, 0], ["Au", "1d", 0.5, 0.5, 0.5], ["Au", "2h", 0.5, 0.5, 0.2428], ["Au", "4i", 0, 0.5, 0.1213], ["Au", "4i", 0, 0.5, 0.3655], ["Sb", "1b", 0, 0, 0.5]], "relaxed_in": "r²SCAN", "starting_structure": "a calculated one from the Alexandria database"}, "ground_state": {"method": "r²SCAN", "program": "our DFT code", "energy_above_hull_meV_per_atom": 40, "magnetic_order": "none"}, "notes_on_the_results": {"notes": ["Within 1.5 eV of the Fermi level the density of states, per eV and atom and averaged over about 0.1 eV, is highest (0.36) at the lower end of that range. Within 1.5 eV of the Fermi level it is lowest (0.23) at −1.05 eV.", "The rest of the states lies in shells that aren't named, such as most elements' outer s, or in no orbital, as between the atoms. At the Fermi level it is so large that the named shells are a poor description. Most metals' empty p shells aren't projected on, so their neighbours' counts and shares take in part of that weight."]}, "run_times": {"this_property": ["Our DFT code, r²SCAN single point with density of states (16 atoms, 243 k-points, 1,024-point k-mesh for the density of states): 40 s on 16 vCPUs (Intel Xeon)."]}}